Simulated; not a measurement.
{"formula": "SrAuGe", "space_group": "Pmmm", "property": "plasma frequency and Fermi velocity", "method": {"name": "r²SCAN", "program": "The DFT code and BoltzTraP2 26.3.1", "known_error": "In our tests on 28 metals, its plasma frequencies missed the measured ones by 13% in the median and were mostly too high, most of all in the magnets Fe and FeSn, at 1.7 and 2.6 times the measured."}, "notes": ["BoltzTraP2 interpolated the bands from 576 irreducible k-points. The sums over the Fermi surface are at 300 K, without spin–orbit coupling. The plasma frequency is Drude's, unscreened. All electrons are taken to have one mean free path λ, which isn't calculated. Correlations that make electrons heavier are left out."], "caution": "The crystal's structure or ground state is in some doubt; see the notes after the results.", "values": {"plasma_frequency_eV": 4.13, "rms_fermi_velocity_1e5_m_per_s": 6.11, "resistivity_times_mean_free_path_1e-16_ohm_m2": 19.3, "lowest_plasma_frequency_eV": 3.28, "highest_plasma_frequency_eV": 4.59, "resistivity_times_mean_free_path_along_best_axis_1e-16_ohm_m2": 16.7, "resistivity_times_mean_free_path_along_worst_axis_1e-16_ohm_m2": 24.3}, "structure": {"cell": {"a": 4.374, "b": 4.452, "c": 7.778}, "sites": [["Sr", "1a", 0, 0, 0], ["Sr", "1g", 0, 0.5, 0.5], ["Au", "2s", 0.5, 0, 0.3222], ["Ge", "2t", 0.5, 0.5, 0.1583]], "relaxed_in": "r²SCAN", "starting_structure": "a calculated one from the Alexandria database"}, "ground_state": {"method": "r²SCAN", "program": "dft", "energy_above_hull_meV_per_atom": 30, "magnetic_order": "none"}, "notes_on_the_results": {"notes": ["The plasma frequency is 4.59 eV along c, 4.39 along b and 3.28 along a, with a root mean square of 4.13. On their own k-mesh, these sums have 0.44 states per eV and atom at the Fermi level.", "The resistivity times λ is 16.7 × 10⁻¹⁶ Ω m² along b, 18.4 along c and 24.3 along a, with a harmonic mean of 19.3.", "The remaining notes are on the crystal's structure and ground state.", "The crystal lies 30 meV per atom above another structure of this formula, one from our own calculations in space group Imm2."]}, "run_times": {"this_property": ["r²SCAN single point with band energies (6 atoms, 280 k-points, bands at 100 k-points): 18 s on 4 vCPUs (Intel Xeon).", "r²SCAN single point with band energies, 4 runs (6 atoms, 280 k-points): from 7 s (bands at 234 k-points) to 20 s (bands at 320 k-points) on 16 vCPUs (Intel Xeon), summing to 54 s.", "BoltzTraP2, band interpolation and Boltzmann transport, 3 runs (6 atoms, 5 bands): from 7 s (100 irreducible k-points) to 11 s (234 irreducible k-points) on 4 vCPUs (AMD EPYC), summing to 28 s.", "Together these used 17 vCPU-minutes."]}}